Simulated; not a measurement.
{"formula": "Sr4CaTe5", "space_group": "I4/mmm", "property": "infrared spectrum", "method": {"name": "r²SCAN+rVV10, from the harmonic vibrations at Γ and the Born charges, with the response to a field in r²SCAN", "program": "dft", "known_error": "In our tests of r²SCAN on 200 measured infrared and Raman lines of 41 crystals, half of the frequencies were within 1.6% and nine in ten within 7%, soft ones worst, but no intensity was compared with a measurement."}, "notes": ["By symmetry, the optical modes are 4A1g + 4Eg, seen in Raman spectra alone; and 5A2u + 5Eu, seen in infrared spectra alone.", "Only a few kinds of bond are examined in naming a mode's motion, so it may also stretch others.", "The lines are at their harmonic, transverse frequencies. Stability away from Γ wasn't calculated. Intensities are areas, averaged over directions and for a mole of the formula as it's written. A relative one has the largest as 100, and is null where symmetry forbids the line. Brackets give the direction of the field that is absorbed. Only the main shares of the kinetic energy are given.", "The values leave out spin–orbit coupling.", "The remaining notes are on the crystal's structure and ground state.", "The gap in r²SCAN+rVV10 is typically 20 to 30% too narrow, by our tests.", "With spin–orbit coupling a gap in r²SCAN+rVV10 is usually too narrow, so it needn't be nearer the real one than the gap without."], "structure": {"cell": {"a": 4.676, "c": 33.005}, "sites": [["Sr", "4e", 0, 0, 0.199], ["Sr", "4e", 0, 0, 0.4011], ["Ca", "2a", 0, 0, 0], ["Te", "2b", 0, 0, 0.5], ["Te", "4e", 0, 0, 0.0974], ["Te", "4e", 0, 0, 0.3002]], "relaxed_in": "r²SCAN+rVV10", "starting_structure": "a calculated one from the Alexandria database"}, "values": {"infrared_active_lines": 10, "strongest_line_cm-1": 129, "its_intensity_km_per_mol": 681, "total_intensity_km_per_mol": 1802, "highest_polar_longitudinal_frequency_cm-1": 194, "lines": [{"frequency_cm-1": 33, "symmetry": "Eg", "relative_intensity": null, "raman_active": true, "kinetic_energy": "Te 59%, Sr 41%"}, {"frequency_cm-1": 34, "symmetry": "Eu (⊥ c)", "relative_intensity": 0, "raman_active": false, "kinetic_energy": "Te 66%, Sr 28%"}, {"frequency_cm-1": 48, "symmetry": "Eg", "relative_intensity": null, "raman_active": true, "kinetic_energy": "Te 60%, Sr 40%"}, {"frequency_cm-1": 51, "symmetry": "Eu (⊥ c)", "relative_intensity": 0, "raman_active": false, "kinetic_energy": "Te 71%, Sr 19%"}, {"frequency_cm-1": 79, "symmetry": "A1g", "relative_intensity": null, "raman_active": true, "kinetic_energy": "Te 68%, Sr 32%"}, {"frequency_cm-1": 81, "symmetry": "A2u (∥ c)", "relative_intensity": 0, "raman_active": false, "kinetic_energy": "Te 66%, Sr 29%"}, {"frequency_cm-1": 87, "symmetry": "A1g", "relative_intensity": null, "raman_active": true, "kinetic_energy": "Te 68%, Sr 32%"}, {"frequency_cm-1": 90, "symmetry": "A2u (∥ c)", "relative_intensity": 2, "raman_active": false, "kinetic_energy": "Te 76%, Sr 20%"}, {"frequency_cm-1": 120, "symmetry": "Eu (⊥ c)", "relative_intensity": 72, "raman_active": false, "kinetic_energy": "Ca 80%, Te 20%", "motion": "stretches Ca–Te"}, {"frequency_cm-1": 123, "symmetry": "A2u (∥ c)", "relative_intensity": 65, "raman_active": false, "kinetic_energy": "Sr 57%, Te 40%", "motion": "stretches Sr–Te"}, {"frequency_cm-1": 124, "symmetry": "A1g", "relative_intensity": null, "raman_active": true, "kinetic_energy": "Sr 67%, Te 33%", "motion": "stretches Sr–Te"}, {"frequency_cm-1": 129, "symmetry": "Eu (⊥ c)", "relative_intensity": 100, "raman_active": false, "kinetic_energy": "Sr 59%, Te 41%", "motion": "stretches Sr–Te"}, {"frequency_cm-1": 130, "symmetry": "Eg", "relative_intensity": null, "raman_active": true, "kinetic_energy": "Sr 59%, Te 41%", "motion": "stretches Sr–Te"}, {"frequency_cm-1": 131, "symmetry": "Eu (⊥ c)", "relative_intensity": 4, "raman_active": false, "kinetic_energy": "Sr 59%, Te 40%", "motion": "stretches Sr–Te"}, {"frequency_cm-1": 131, "symmetry": "Eg", "relative_intensity": null, "raman_active": true, "kinetic_energy": "Sr 60%, Te 40%", "motion": "stretches Sr–Te"}, {"frequency_cm-1": 140, "symmetry": "A2u (∥ c)", "relative_intensity": 3, "raman_active": false, "kinetic_energy": "Sr 54%, Te 39%", "motion": "stretches Sr–Te"}, {"frequency_cm-1": 144, "symmetry": "A1g", "relative_intensity": null, "raman_active": true, "kinetic_energy": "Sr 69%, Te 31%", "motion": "stretches Sr–Te"}, {"frequency_cm-1": 176, "symmetry": "A2u (∥ c)", "relative_intensity": 18, "raman_active": false, "kinetic_energy": "Ca 77%, Te 17%", "motion": "stretches Ca–Te"}]}, "ground_state": {"method": "r²SCAN+rVV10", "program": "dft", "energy_above_hull_meV_per_atom": 10, "magnetic_order": "none"}, "notes_on_the_results": {"notes": ["The Born charges, as means over directions and each element's atoms, are 2.35 for Sr, 2.41 for Ca and −2.36 for Te."]}, "run_times": {"this_property": ["r²SCAN+rVV10 finite-difference Γ-point phonons with their ground state (10 atoms, 49 k-points): 74 s on 16 vCPUs (Intel Xeon).", "r²SCAN DFPT permittivity and Born charges with their ground state (10 atoms, 49 k-points, further k-points of its own for the field's response): 20 s on 16 vCPUs (AMD EPYC).", "Together these used 25 vCPU-minutes."]}}